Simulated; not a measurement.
{"what": "The passage of one Mo atom through monolayer 1H-MoSe₂ with two Se vacancies, one in each face and as close as they can be.", "series": ["Metals through monolayer 1H-MoSe₂ with two Se vacancies, one in each face and as close as they can be (the metal changes)", "Mo through openings in monolayer 1H-MoSe₂ (the opening changes)", "Mo through sheets with two chalcogen vacancies, one in each face and as close as they can be (the sheet changes)"], "method": "Plane-wave PAW DFT in our DFT code, with a smooth cutoff about 450 eV, Gaussian smearing of 0.01 eV, a dipole correction and a search for lower electronic states at each minimum and top. Structures, and every value that names no other method, are from r²SCAN+rVV10 on Γ alone, at its own lattice constant. The values of HSE06+rVV10, rev-vdW-DF2, RPBE are single points at those structures, and not their own minima or saddles. HSE06's rVV10 has our DFT code's own fitted damping. RPBE has no dispersion. Each value under energies includes the change that r²SCAN+rVV10 gave on a Γ-centred 3×3 k-mesh. The periodic cell is neutral, with one guest, and the sheet free-standing, with no substrate, metal film or field. Energies are static, with no zero-point or thermal terms, and with collinear spin and no spin–orbit coupling.", "search": "The learned potential PET-MAD-S 1.6 proposed the structures: it dropped the atom on up to ten spots of each face (or of one, where they're alike) and put it at 16 random places in the sheet, all within 2.5 Å of the defect's middle, and relaxed 11 ways through, of which 2 had their minima relaxed in DFT. The minima and tops given here were then relaxed in r²SCAN+rVV10, with every atom free and the cell fixed, the tops by a climbing elastic band. The atom was also dropped into the widest channel in r²SCAN+rVV10 itself. The path is the lowest over all those hops, which may be joined through copies by symmetry. Hops that looked far lower than the highest weren't climbed. No path was tried on which the atom stays behind in place of one of the sheet's, so a lower route may exist.", "lab_check": "The barriers are unchecked, as we found no measured one for a metal's passage through a known opening. Against related measurements, mostly on supported sheets or bulk crystals, r²SCAN+rVV10 missed two of our marks. Taking a top under the free atom's energy plus 0.3 eV as passable, it gave 4 of 5 reported outcomes (3 of them inferred with DFT's help), but not the only one that was blocked, Au at bilayer silica. For K on graphene it gave a binding 46% (0.46 eV) stronger, and a height just over 7% lower, than those on graphite, against marks of 25% and 7%. It met our marks on 6 bond lengths in graphene's holes (1.2% off on average; 4 are EXAFS fits of N-doped carbon powders) and on adatoms' sites and magnetism (5 of 6 right, but not Co's site).", "known_errors": "The search can miss a lower path or minimum. A second one, with other random starts and twice the effort, moved 5 of 58 random cases' barriers by over 0.1 eV: one down by 0.4 eV (53%), and four up by 8 to 14%. Another learned potential led DFT to a barrier over 0.1 eV lower in 2 of 27 (by 4 to 5%), and to such a deeper minimum in 1 of 28 (by 7% of its binding). Cells about twice as large moved 10 barriers by 0.05 eV on average (1.5% of their mean, but 45% of the smallest), and their binding energies by up to 7%, though the cases that depend most on the k-mesh weren't among them. In 4 cases VASP, on the same structures, differed by up to 0.02 eV in the barrier (at most 8%) and up to 0.13 eV in the binding energy (29% of that one).", "definitions": "A minimum counts if the guest has pulled none of the sheet's atoms from its place and lies within 3.3 Å of the defect's axis, or else only where no other was found. A landing is the lowest such one that an atom dropped from that side relaxed into, which can lie within the sheet, or at which the proposed paths stopped at over 2.2 Å from the middle on that side, if the way from there has the same top. A barrier is the path's top over that landing, so it leaves out the energy to get away again afterwards. The binding energy is the free atom's and the empty sheet's, less that of the deepest minimum that counts, which needn't lie on the path. A height is over the sheet's middle plane, as that lies about the atom. The solid metal is bcc Mo.", "empty_sheet": {"cell": "Mo27Se52", "unstrained_lattice_constant_A": 3.304, "faces_are_alike": true, "widest_straight_channel_radius_to_the_nuclei_A": 1.78, "cell_moment_muB": {"r²SCAN+rVV10": 0.0, "HSE06+rVV10": 0.0, "rev-vdW-DF2": 0.0, "RPBE": 0.0}, "highest_filled_and_lowest_empty_level_from_the_upper_vacuum_eV": {"r²SCAN+rVV10": [-5.6, -4.43], "HSE06+rVV10": [-5.84, -4.25]}, "about": "This is the lowest form that was found from starts near the plain cut. One whose atoms have hopped to other sites could be lower.", "largest_move_as_the_opening_relaxed_A": 0.28}, "free_atom_moment_muB": {"r²SCAN+rVV10": 6.0, "HSE06+rVV10": 6.0, "rev-vdW-DF2": 6.0, "RPBE": 6.0}, "outcome": "In r²SCAN+rVV10 the opening holds the atom 2.9 eV more tightly than the perfect sheet does, so getting away costs more than passing.", "energies": {"barrier_from_above_eV": {"r²SCAN+rVV10": 1.67, "HSE06+rVV10": 1.62, "rev-vdW-DF2": 1.64, "RPBE": 1.78}, "binding_energy_eV": {"r²SCAN+rVV10": 3.83, "HSE06+rVV10": 4.03, "rev-vdW-DF2": 4.64, "RPBE": 3.42}, "top_over_the_free_atom_eV": {"r²SCAN+rVV10": -2.16, "HSE06+rVV10": -2.41, "rev-vdW-DF2": -3.0, "RPBE": -1.63}, "deepest_minimum_over_the_solid_metal_eV": {"r²SCAN+rVV10": 2.16}, "top_over_the_solid_metal_eV": {"r²SCAN+rVV10": 3.83}, "deepest_minimum_over_an_adatom_on_the_perfect_sheet_eV": {"r²SCAN+rVV10": -2.86, "HSE06+rVV10": -3.02, "rev-vdW-DF2": -3.52, "RPBE": -2.94}, "top_over_an_adatom_on_the_perfect_sheet_eV": {"r²SCAN+rVV10": -1.19, "HSE06+rVV10": -1.4, "rev-vdW-DF2": -1.88, "RPBE": -1.16}}, "agreement": {"barrier_from_above": "The 4 functionals span 0.16 eV (10% of r²SCAN+rVV10's value), and agree on the sign.", "binding_energy": "The 4 functionals span 1.22 eV (32% of r²SCAN+rVV10's value), and agree on the sign.", "top_over_the_free_atom": "The 4 functionals span 1.37 eV (63% of r²SCAN+rVV10's value), and agree on the sign."}, "rates": {"about": "log₁₀ of the passages a second of an atom at the upper landing, by Arrhenius's law with an assumed, and not calculated, attempt frequency of 10¹³ per second. It leaves out getting away on the far side, and the atom's leaving by easier ways.", "at_100_C": {"r²SCAN+rVV10": -9.6, "HSE06+rVV10": -8.9, "rev-vdW-DF2": -9.1, "RPBE": -11.0, "spread_in_decades": 2.2}, "at_400_C": {"r²SCAN+rVV10": 0.5, "HSE06+rVV10": 0.9, "rev-vdW-DF2": 0.7, "RPBE": -0.3, "spread_in_decades": 1.2}}, "landing_from_above": {"height_A": 1.47, "nearest_neighbours_A": {"Mo": [2.39, 2.39, 2.56], "Se": [2.78, 2.78]}, "guest_hirshfeld_moment_muB": 0.0, "guest_bader_charge_e": 0.3, "sheet_bonds_opened": ["Mo–Mo from 2.82 to 3.63 Å"], "largest_move_of_a_sheet_atom_A": 0.41, "cell_moment_muB": {"r²SCAN+rVV10": 0.0, "HSE06+rVV10": 0.0, "rev-vdW-DF2": 0.0, "RPBE": 0.0}, "highest_filled_and_lowest_empty_level_from_the_upper_vacuum_eV": {"r²SCAN+rVV10": [-5.03, -4.27], "HSE06+rVV10": [-5.28, -4.11]}}, "top_of_the_path": {"height_A": -0.41, "nearest_neighbours_A": {"Mo": [2.22, 2.22, 2.64, 2.9], "Se": [2.83, 2.83]}, "guest_hirshfeld_moment_muB": 0.0, "guest_bader_charge_e": 0.18, "sheet_bonds_opened": ["Mo–Mo from 2.82 to 4.37 Å", "Mo–Mo from 2.82 to 3.36 Å", "Mo–Mo from 2.82 to 3.36 Å"], "largest_move_of_a_sheet_atom_A": 0.78, "cell_moment_muB": {"r²SCAN+rVV10": 0.0, "HSE06+rVV10": 0.0, "rev-vdW-DF2": 0.0, "RPBE": 0.0}, "highest_filled_and_lowest_empty_level_from_the_upper_vacuum_eV": {"r²SCAN+rVV10": [-5.41, -4.85], "HSE06+rVV10": [-5.66, -4.63]}, "energy_of_bending_the_sheet_alone_eV": 3.05}, "path": {"about": "From above to below, in r²SCAN+rVV10, without the finer mesh. Energies count from the landing from above, and the images' include the smearing's entropy.", "steps": [{"minimum_eV": 0.0, "height_A": 1.47, "nearest_neighbours_A": {"Mo": [2.39, 2.39, 2.56], "Se": [2.78, 2.78]}}, {"hop": "climbed", "top_eV": 1.68, "images_height_A": [1.47, 1.52, 1.42, 0.89, 0.07, -0.41, -1.37, -1.51, -1.47], "images_eV": [0.0, 0.1, 0.02, 1.05, 1.31, 1.68, 0.07, 0.07, 0.0], "images_cell_moment_muB": [0, 0, 0, 0, 0, 0, 0, 0, 0], "its_dips_relaxed": [{"minimum_eV": 0.0, "height_A": 1.47, "nearest_neighbours_A": {"Mo": [2.38, 2.39, 2.56], "Se": [2.78, 2.79]}}]}, {"minimum_eV": 0.0, "height_A": -1.47, "nearest_neighbours_A": {"Mo": [2.39, 2.39, 2.56], "Se": [2.78, 2.78]}}], "crosses_this_far_from_the_axis_A": 1.1, "higher_paths_tops_eV": [2.16]}, "structures": {"about": "Cartesian positions in Å, from r²SCAN+rVV10, of the guest and of 24 of the sheet's atoms about its way.", "cell": [[14.866, 8.583, 0.0], [-14.866, 8.583, 0.0], [0.0, 0.0, 17.0]], "empty": ["Mo 3.24 -1.87 0.00", "Mo 1.41 0.81 0.00", "Se 3.15 0.02 1.65", "Se 3.15 0.02 -1.65", "Mo 4.89 0.96 0.00", "Mo -1.41 0.81 0.00", "Mo -3.28 3.76 0.00", "Se -1.59 2.72 1.65", "Se -1.59 2.72 -1.65", "Mo 0.00 3.74 0.00", "Se 1.59 2.72 1.65", "Se 1.59 2.72 -1.65", "Se 0.00 5.68 1.65", "Se 0.00 5.68 -1.65", "Mo 3.28 3.76 0.00", "Mo -3.24 -1.87 0.00", "Se -1.56 -2.74 1.65", "Se -1.56 -2.74 -1.65", "Mo 0.00 -1.63 0.00", "Se 1.56 -2.74 1.65", "Se 1.56 -2.74 -1.65", "Mo -4.89 0.96 0.00", "Se -3.15 0.02 1.65", "Se -3.15 0.02 -1.65"], "landing_from_above": ["Mo 0.00 0.50 1.48", "Mo 3.36 -1.86 0.00", "Mo 1.81 0.81 -0.04", "Se 3.38 -0.01 1.68", "Se 3.38 -0.07 -1.79", "Mo 4.99 0.94 -0.05", "Mo -1.81 0.81 -0.04", "Mo -3.31 3.76 0.00", "Se -1.65 2.73 1.69", "Se -1.62 2.77 -1.64", "Mo 0.00 3.75 0.05", "Se 1.65 2.73 1.69", "Se 1.62 2.77 -1.64", "Se 0.00 5.69 1.69", "Se 0.00 5.67 -1.61", "Mo 3.31 3.76 0.00", "Mo -3.36 -1.86 0.00", "Se -1.64 -2.72 1.70", "Se -1.59 -2.69 -1.60", "Mo 0.00 -1.66 0.12", "Se 1.64 -2.72 1.70", "Se 1.59 -2.69 -1.60", "Mo -4.99 0.94 -0.05", "Se -3.38 -0.01 1.68", "Se -3.38 -0.07 -1.79"], "top_of_the_path": ["Mo 0.00 0.92 -0.45", "Mo 3.39 -1.86 0.00", "Mo 2.18 0.88 -0.04", "Se 3.51 -0.06 1.78", "Se 3.58 -0.09 -1.80", "Mo 5.11 0.90 0.00", "Mo -2.19 0.88 -0.05", "Mo -3.32 3.79 -0.02", "Se -1.66 2.76 1.60", "Se -1.69 2.77 -1.75", "Mo 0.00 3.79 -0.05", "Se 1.66 2.76 1.60", "Se 1.70 2.78 -1.75", "Se 0.00 5.67 1.64", "Se 0.00 5.71 -1.68", "Mo 3.32 3.79 -0.02", "Mo -3.39 -1.86 0.00", "Se -1.63 -2.69 1.64", "Se -1.60 -2.68 -1.61", "Mo 0.00 -1.67 0.05", "Se 1.63 -2.70 1.64", "Se 1.60 -2.68 -1.61", "Mo -5.11 0.90 0.00", "Se -3.51 -0.07 1.78", "Se -3.58 -0.09 -1.80"]}, "run_times": ["relaxation with r²SCAN+rVV10 in our DFT code (3 atoms): 7 s on 8 vCPUs (AMD EPYC).", "starting structures, relaxed by the learned potential PET-MAD-S 1.6 (79 atoms): 41 s on 4 vCPUs (AMD EPYC).", "r²SCAN+rVV10 relaxations in our DFT code, with searches for lower electronic states, 19 runs (79 to 80 atoms): 153 to 2,248 s each on 16 vCPUs (AMD EPYC).", "a search for resting places and paths, by the learned potential PET-MAD-S 1.6 (80 atoms): 1,094 s on 8 vCPUs (AMD EPYC).", "r²SCAN+rVV10 climbing elastic band in our DFT code, with a search for lower electronic states at its top, 2 runs (80 atoms): 1,539 to 1,764 s each on 16 vCPUs (AMD EPYC, Intel Xeon).", "single points in our DFT code, with searches for lower electronic states, by r²SCAN+rVV10, rev-vdW-DF2, RPBE, 4 runs (1 to 80 atoms): 29 to 1,785 s each on 16 vCPUs (AMD EPYC, Intel Xeon).", "HSE06+rVV10 single point in our DFT code, started from r²SCAN+rVV10's, with searches for lower electronic states, 4 runs (1 to 80 atoms): 16 to 70 s each on one H200.", "single points in our DFT code, with searches for lower electronic states, by r²SCAN+rVV10 (79 atoms): 785 s on 16 vCPUs (Intel Xeon).", "r²SCAN+rVV10 relaxation of the solid metal in our DFT code (1 atoms): 9 s on 8 vCPUs (AMD EPYC)."]}